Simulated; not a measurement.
{"series": "Guests making the same hops into vacancies of amorphous Pd₇₈Cu₆Si₁₆: hop 2, between sites of Pd", "what_changes": "the guest", "about": "These values are gathered from the members' own records, and the series may have further members that aren't given here. A pair of members is compared in the methods that have both. The methods disagree on it if two put it in opposite orders, each by more than any stated margin, and it's otherwise too close to tell if one is within that margin. Signs are counted likewise. A percentage is null where the mean size is within the margin. Agreement between methods doesn't show that they're right.", "quantities": [{"quantity": "the energy of putting the guest on that site, against both elements, in eV", "methods_and_checks": ["Plane-wave PAW DFT, on paths that a learned potential proposed, in cells of 100 to 120 atoms that learned potentials quenched. The other methods are single points on them, and PBEsol's and RPBE's are scaled to their own volumes. This missed its check. In 16 cases in Pd–Cu–Si and Fe–Ni–B glasses, changes between guests in the main method's mean activation over the host's own atom were set against those in measured activation energies of diffusion (as tabulated by Faupel et al., Rev. Mod. Phys., 2003). They were off by a mean of 0.92 eV, or 105% of their measured size, and 20 of the 45 over 0.3 eV had the right sign. No barrier, binding, substitution energy or vacancy's energy was checked by itself. Sites differ, and one guest's barriers in one host scatter by a median 60% of their mean."], "members": [{"member": "W", "r²SCAN": 1.41, "PBEsol": 1.01, "RPBE": 1.22}, {"member": "Ir", "r²SCAN": 0.69, "PBEsol": 0.77, "RPBE": 0.68}, {"member": "Pt", "r²SCAN": -0.03, "PBEsol": 0.05, "RPBE": 0.0}, {"member": "Au", "r²SCAN": 0.44, "PBEsol": 0.41, "RPBE": 0.42}, {"member": "Hg", "r²SCAN": 0.55, "PBEsol": 0.44, "RPBE": 0.93}, {"member": "Tl", "r²SCAN": 0.58, "PBEsol": 0.55, "RPBE": 0.74}, {"member": "Pb", "r²SCAN": 0.5, "PBEsol": 0.5, "RPBE": 0.59}, {"member": "Bi", "r²SCAN": 0.7, "PBEsol": 0.5, "RPBE": 0.61}], "agreement": {"margin": 0.05, "all methods": {"on_each_member's_sign": {"agree": 7, "disagree": 0, "too_close_to_tell": 1}, "on_each_pair's_order": {"agree": 18, "disagree": 6, "too_close_to_tell": 4}}, "PBEsol against r²SCAN": {"on_each_member's_sign": {"agree": 7, "disagree": 0, "too_close_to_tell": 1}, "on_each_pair's_order": {"agree": 21, "disagree": 0, "too_close_to_tell": 7}, "mean_difference": -0.0762, "mean_absolute_difference_as_percent_of_the_mean_size": 19.0, "mean_absolute_difference_in_changes_between_members_as_percent_of_their_mean_size": 42.5}, "RPBE against r²SCAN": {"on_each_member's_sign": {"agree": 7, "disagree": 0, "too_close_to_tell": 1}, "on_each_pair's_order": {"agree": 20, "disagree": 4, "too_close_to_tell": 4}, "mean_difference": 0.0438, "mean_absolute_difference_as_percent_of_the_mean_size": 19.8, "mean_absolute_difference_in_changes_between_members_as_percent_of_their_mean_size": 46.8}}}, {"quantity": "the guest's binding to the vacancy, positive where they attract, in eV", "methods_and_checks": ["Plane-wave PAW DFT, on paths that a learned potential proposed, in cells of 100 to 120 atoms that learned potentials quenched. The other methods are single points on them, and PBEsol's and RPBE's are scaled to their own volumes. This missed its check. In 16 cases in Pd–Cu–Si and Fe–Ni–B glasses, changes between guests in the main method's mean activation over the host's own atom were set against those in measured activation energies of diffusion (as tabulated by Faupel et al., Rev. Mod. Phys., 2003). They were off by a mean of 0.92 eV, or 105% of their measured size, and 20 of the 45 over 0.3 eV had the right sign. No barrier, binding, substitution energy or vacancy's energy was checked by itself. Sites differ, and one guest's barriers in one host scatter by a median 60% of their mean."], "members": [{"member": "W", "note": "The vacancy didn't stay open beside this guest."}, {"member": "Ir", "r²SCAN": -0.01, "PBEsol": -0.03, "RPBE": -0.03}, {"member": "Pt", "r²SCAN": 0.06, "PBEsol": 0.05, "RPBE": 0.05}, {"member": "Au", "r²SCAN": 0.19, "PBEsol": 0.18, "RPBE": 0.19}, {"member": "Hg", "r²SCAN": 0.39, "PBEsol": 0.38, "RPBE": 0.38}, {"member": "Tl", "r²SCAN": 0.42, "PBEsol": 0.41, "RPBE": 0.4}, {"member": "Pb", "r²SCAN": 0.39, "PBEsol": 0.39, "RPBE": 0.38}, {"member": "Bi", "r²SCAN": 0.35, "PBEsol": 0.36, "RPBE": 0.34}], "agreement": {"margin": 0.05, "all methods": {"on_each_member's_sign": {"agree": 5, "disagree": 0, "too_close_to_tell": 2}, "on_each_pair's_order": {"agree": 15, "disagree": 0, "too_close_to_tell": 6}}, "PBEsol against r²SCAN": {"on_each_member's_sign": {"agree": 5, "disagree": 0, "too_close_to_tell": 2}, "on_each_pair's_order": {"agree": 15, "disagree": 0, "too_close_to_tell": 6}, "mean_difference": -0.00714, "mean_absolute_difference_as_percent_of_the_mean_size": 3.9, "mean_absolute_difference_in_changes_between_members_as_percent_of_their_mean_size": 5.1}, "RPBE against r²SCAN": {"on_each_member's_sign": {"agree": 5, "disagree": 0, "too_close_to_tell": 2}, "on_each_pair's_order": {"agree": 16, "disagree": 0, "too_close_to_tell": 5}, "mean_difference": -0.0114, "mean_absolute_difference_as_percent_of_the_mean_size": 4.4, "mean_absolute_difference_in_changes_between_members_as_percent_of_their_mean_size": 3.7}}}, {"quantity": "the hop's barrier, in eV", "methods_and_checks": ["Plane-wave PAW DFT, on paths that a learned potential proposed, in cells of 100 to 120 atoms that learned potentials quenched. The other methods are single points on them, and PBEsol's and RPBE's are scaled to their own volumes. This missed its check. In 16 cases in Pd–Cu–Si and Fe–Ni–B glasses, changes between guests in the main method's mean activation over the host's own atom were set against those in measured activation energies of diffusion (as tabulated by Faupel et al., Rev. Mod. Phys., 2003). They were off by a mean of 0.92 eV, or 105% of their measured size, and 20 of the 45 over 0.3 eV had the right sign. No barrier, binding, substitution energy or vacancy's energy was checked by itself. Sites differ, and one guest's barriers in one host scatter by a median 60% of their mean."], "members": [{"member": "W", "note": "Beside this guest, a host atom (Cu) moved into the vacancy, so the guest doesn't make this hop."}, {"member": "Ir", "r²SCAN": 0.75, "PBEsol": 0.78, "RPBE": 0.62}, {"member": "Pt", "r²SCAN": 0.5, "PBEsol": 0.54, "RPBE": 0.42}, {"member": "Au", "r²SCAN": 0.23, "PBEsol": 0.31, "RPBE": 0.18}, {"member": "Hg", "r²SCAN": 0.31, "PBEsol": 0.37, "RPBE": 0.27}, {"member": "Tl", "r²SCAN": 0.35, "PBEsol": 0.4, "RPBE": 0.29}, {"member": "Pb", "r²SCAN": 0.39, "PBEsol": 0.45, "RPBE": 0.33}, {"member": "Bi", "r²SCAN": 0.46, "PBEsol": 0.54, "RPBE": 0.4}], "agreement": {"margin": 0.05, "all methods": {"on_each_member's_sign": {"agree": 7, "disagree": 0}, "on_each_pair's_order": {"agree": 18, "disagree": 0, "too_close_to_tell": 3}}, "PBEsol against r²SCAN": {"on_each_member's_sign": {"agree": 7, "disagree": 0}, "on_each_pair's_order": {"agree": 18, "disagree": 0, "too_close_to_tell": 3}, "mean_difference": 0.0571, "mean_absolute_difference_as_percent_of_the_mean_size": 13.4, "mean_absolute_difference_in_changes_between_members_as_percent_of_their_mean_size": 11.7}, "RPBE against r²SCAN": {"on_each_member's_sign": {"agree": 7, "disagree": 0}, "on_each_pair's_order": {"agree": 18, "disagree": 0, "too_close_to_tell": 3}, "mean_difference": -0.0686, "mean_absolute_difference_as_percent_of_the_mean_size": 16.1, "mean_absolute_difference_in_changes_between_members_as_percent_of_their_mean_size": 16.1}}}, {"quantity": "the energy of forming the vacancy beside the guest and making the hop, over that for the host's own atom, in eV", "methods_and_checks": ["Plane-wave PAW DFT, on paths that a learned potential proposed, in cells of 100 to 120 atoms that learned potentials quenched. The other methods are single points on them, and PBEsol's and RPBE's are scaled to their own volumes. This missed its check. In 16 cases in Pd–Cu–Si and Fe–Ni–B glasses, changes between guests in the main method's mean activation over the host's own atom were set against those in measured activation energies of diffusion (as tabulated by Faupel et al., Rev. Mod. Phys., 2003). They were off by a mean of 0.92 eV, or 105% of their measured size, and 20 of the 45 over 0.3 eV had the right sign. No barrier, binding, substitution energy or vacancy's energy was checked by itself. Sites differ, and one guest's barriers in one host scatter by a median 60% of their mean."], "members": [{"member": "W", "note": "Beside this guest, a host atom (Cu) moved into the vacancy, so the guest doesn't make this hop."}, {"member": "Ir", "r²SCAN": 0.51, "PBEsol": 0.49, "RPBE": 0.47}, {"member": "Pt", "r²SCAN": 0.19, "PBEsol": 0.17, "RPBE": 0.18}, {"member": "Au", "r²SCAN": -0.21, "PBEsol": -0.19, "RPBE": -0.19}, {"member": "Hg", "r²SCAN": -0.32, "PBEsol": -0.33, "RPBE": -0.29}, {"member": "Tl", "r²SCAN": -0.32, "PBEsol": -0.33, "RPBE": -0.29}, {"member": "Pb", "r²SCAN": -0.25, "PBEsol": -0.26, "RPBE": -0.23}, {"member": "Bi", "r²SCAN": -0.14, "PBEsol": -0.14, "RPBE": -0.12}], "agreement": {"margin": 0.05, "all methods": {"on_each_member's_sign": {"agree": 7, "disagree": 0}, "on_each_pair's_order": {"agree": 18, "disagree": 0, "too_close_to_tell": 3}}, "PBEsol against r²SCAN": {"on_each_member's_sign": {"agree": 7, "disagree": 0}, "on_each_pair's_order": {"agree": 18, "disagree": 0, "too_close_to_tell": 3}, "mean_difference": -0.00714, "mean_absolute_difference_as_percent_of_the_mean_size": 4.6, "mean_absolute_difference_in_changes_between_members_as_percent_of_their_mean_size": 4.4}, "RPBE against r²SCAN": {"on_each_member's_sign": {"agree": 7, "disagree": 0}, "on_each_pair's_order": {"agree": 19, "disagree": 0, "too_close_to_tell": 2}, "mean_difference": 0.01, "mean_absolute_difference_as_percent_of_the_mean_size": 8.8, "mean_absolute_difference_in_changes_between_members_as_percent_of_their_mean_size": 8.0}}}]}